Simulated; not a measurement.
{"formula": "Ba3Mg3Al8", "space_group": "Immm", "property": "electric field gradients and quadrupole couplings", "method": {"name": "r²SCAN", "program": "dft", "known_error": "In our tests on 74 crystals, 83 quadrupole couplings of various elements lay typically 10% from the measured ones, and within 25% four times in five, though small ones can be far off."}, "notes": ["The gradients are for atoms at rest. Vzz is the tensor's principal value of largest size. A coupling is the size of eQVzz/h, for the isotope's tabulated quadrupole moment Q (Stone, IAEA, INDC(NDS)-0833, 2021). A site's number counts its element's sites in the structure's order."], "caution": "Some of these results are doubtful; see the notes after them.", "values": {"sites": {"Ba1": {"Vzz_1e21_V_per_m2": 4.27, "asymmetry": 0.91, "isotope": "137Ba", "quadrupole_coupling_size_MHz": 24.4, "highest_NQR_line_MHz": 13.8}, "Ba2": {"Vzz_1e21_V_per_m2": -5.64, "asymmetry": 0.25, "isotope": "137Ba", "quadrupole_coupling_size_MHz": 32.2, "highest_NQR_line_MHz": 16.3}, "Mg1": {"Vzz_1e21_V_per_m2": 0.21, "asymmetry": 0.22, "isotope": "25Mg", "quadrupole_coupling_size_MHz": 1.01, "highest_NQR_line_MHz": 0.3}, "Mg2": {"Vzz_1e21_V_per_m2": 0.62, "asymmetry": 0.84, "isotope": "25Mg", "quadrupole_coupling_size_MHz": 2.98, "highest_NQR_line_MHz": 0.809}, "Al1": {"Vzz_1e21_V_per_m2": 1.92, "asymmetry": 0.94, "Vzz_axis": "at 83° to its shortest bond (to Al)", "isotope": "27Al", "quadrupole_coupling_size_MHz": 6.82, "highest_NQR_line_MHz": 1.82}, "Al2": {"Vzz_1e21_V_per_m2": -0.75, "asymmetry": 0.5, "Vzz_axis": "along a", "isotope": "27Al", "quadrupole_coupling_size_MHz": 2.66, "highest_NQR_line_MHz": 0.764}}}, "structure": {"cell": {"a": 4.714, "b": 10.463, "c": 14.448}, "sites": [["Ba", "2a", 0, 0, 0], ["Ba", "4i", 0, 0, 0.3048], ["Mg", "2d", 0.5, 0, 0.5], ["Mg", "4h", 0, 0.2066, 0.5], ["Al", "8l", 0, 0.2679, 0.1545], ["Al", "8l", 0, 0.3664, 0.3352]], "relaxed_in": "r²SCAN", "starting_structure": "a calculated one from the Alexandria database"}, "ground_state": {"method": "r²SCAN", "program": "dft", "energy_above_hull_meV_per_atom": 40, "magnetic_order": "none"}, "notes_on_the_results": {"notes": ["At Al2, a coarser mesh of k-points changes the gradient by 5%.", "By Löwdin's projections, Al1's p orbital along the axis of Vzz holds 0.76 electrons, and the two across it 0.79 each on average; Al2's p orbital along the axis of Vzz holds 0.76 electrons, and the two across it 0.78 each on average. These counts move charge from anions to cations, so they compare only between sites with like neighbours, and to about 0.03 electron. In our tests an imbalance of under 0.2 electron followed the gradient poorly.", "At Ba1, Ba2, Mg1 and Mg2, a coarser mesh of k-points may change the gradient by up to a quarter, or by 0.04 × 10²¹ V/m² where it is small.", "Where the asymmetry is near 1, Vzz's sign and axis say little."]}, "run_times": {"this_property": ["r²SCAN single point with electric field gradients, 2 runs (14 atoms): 7 s (288 k-points) and 11 s (576 k-points) on 16 vCPUs (AMD EPYC).", "r²SCAN single point (14 atoms, 288 k-points): 10 s on 16 vCPUs (AMD EPYC).", "Together these used 7.5 vCPU-minutes."]}}